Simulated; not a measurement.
{"formula": "CsAcO2", "space_group": "P6_3/mmc", "property": "relaxed structure and formation energy", "method": {"name": "r²SCAN", "program": "dft", "known_error": "On oxides and halides in our tests, it missed measured formation enthalpies by 0.07 eV per atom and volumes by 1% on average."}, "notes": ["A learned potential took the relaxation's first steps, and DFT finished it. No distortion of lower symmetry was looked for, except any that an order of spins or orbitals brings, so the crystal may be unstable against one.", "The values with spin–orbit coupling rest on a further run, with no atom moved. All the others leave it out.", "The hull is built from a list of measured and predicted phases of these elements, in the same method. Most of those were relaxed by a learned potential and then loosely by DFT, which in a few left the potential's cell as it was.", "The formation energy is relative to bcc Cs, fcc Ac and O₂ molecules.", "Our list of phases has no other structure of this formula, so none was compared.", "Actinium has no stable isotope, so this crystal is radioactive.", "The gap in r²SCAN is typically 20 to 30% too narrow, by our tests.", "With spin–orbit coupling a gap in r²SCAN is usually too narrow, so it needn't be nearer the real one than the gap without."], "values": {"formation_energy_eV_per_atom": -2.734, "energy_above_hull_meV_per_atom": 0, "cohesive_energy_eV_per_atom": 5.21, "band_gap_eV": 3.29, "gap_is_direct": true, "least_direct_gap_eV": 3.29, "density_g_per_cm3": 7.13, "volume_Å3_per_atom": 22.82, "magnetic_order": "none", "formation_energy_with_spin_orbit_eV_per_atom": -2.734, "band_gap_with_spin_orbit_eV": 3.06, "least_direct_gap_with_spin_orbit_eV": 3.06, "dimensions_of_bonding": 3, "is_polar": false, "nearest_neighbours_Å": {"Ac–O": 2.56, "Cs–O": 3.18}, "neighbours": {"Cs": "6 O at 3.18 Å [CsO₆ trigonal prism]", "Ac": "6 O at 2.56 Å [AcO₆ octahedron, angles 81 to 99°]", "O": "3 Ac at 2.56 Å and 3 Cs at 3.18 Å"}, "shortest_distances_of_other_pairs_Å": {"Cs–Cs": 3.9, "Ac–Ac": 3.9}, "lowest_mixture_of_other_formulas": [{"formula": "Ac2O3", "space_group": "P-3m1", "share_of_atoms": 0.625, "formation_energy_eV_per_atom": -3.6, "structure_is_from": "the Materials Project"}, {"formula": "Cs2O", "space_group": "R-3m", "share_of_atoms": 0.375, "formation_energy_eV_per_atom": -1.115, "structure_is_from": "the Materials Project"}], "energy_above_that_mixture_meV_per_atom": -66}, "structure": {"cell": {"a": 3.9, "c": 13.864}, "sites": [["Cs", "2c", "1/3", "2/3", 0.25], ["Ac", "2a", 0, 0, 0], ["O", "4f", "1/3", "2/3", 0.5878]], "relaxed_in": "r²SCAN", "before_relaxation": {"source": "a guess, made by putting other elements into another crystal's structure, and relaxing or resizing it with learned potentials", "space_group": "P6_3/mmc", "cell": {"a": 3.868, "c": 13.91}, "sites": [["Cs", "2c", "1/3", "2/3", 0.25], ["Ac", "2a", 0, 0, 0], ["O", "4f", "1/3", "2/3", 0.5865]]}}, "notes_on_the_results": {"notes": ["Through its 6 O, Ac shares edges with 6 Ac. That count leaves out Cs.", "The relaxed crystal is itself among the listed phases, one built by analogy with a form of CsLaO₂.", "No moments survive from a start with parallel spins.", "The band gap is direct, at M."]}, "run_times": {"relaxation_and_ground_state": ["The learned potential PET-MAD, first guess at the structure, which DFT may not use (8 atoms): 12 s on 4 vCPUs (AMD EPYC).", "r²SCAN single point, 3 runs (8 atoms): from 9 s (50 k-points) to 21 s (72 k-points, spin-polarised) on 4 vCPUs (Intel Xeon), summing to 45 s.", "r²SCAN relaxation (8 atoms, 72 k-points, 6 steps): 45 s on 4 vCPUs (Intel Xeon).", "r²SCAN single point with band energies, 3 runs (8 atoms, 72 k-points): from 13 s (bands at 28 k-points) to 14 s (bands at 25 k-points) on 4 vCPUs (Intel Xeon), summing to 41 s.", "r²SCAN+SOC single point with band energies (8 atoms, 50 k-points, bands at 8 k-points): 62 s on 4 vCPUs (Intel Xeon).", "r²SCAN+SOC single point with band energies (8 atoms, 50 k-points, with a search for the band edges over many further k-points): 88 s on 16 vCPUs (Intel Xeon).", "Together these used 37 vCPU-minutes."]}}